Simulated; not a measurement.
{"formula": "BeSe", "space_group": "P6_3/mmc", "property": "band gap", "method": {"name": "HSE06, without phonons or spin–orbit coupling, but for the values that name the coupling", "program": "dft", "known_error": "In our tests on 150 semiconductors to which it gave 1 to 4 eV, HSE06 missed the measured gap by 0.3 eV on average, and was up to about 1 eV too narrow in ionic ones."}, "structure": {"cell": {"a": 3.514, "c": 5.549}, "sites": [["Be", "2a", 0, 0, 0], ["Se", "2c", "1/3", "2/3", 0.25]], "relaxed_in": "r²SCAN", "starting_structure": "a calculated one from the Open Quantum Materials Database"}, "values": {"band_gap_eV": 1.07, "gap_type": "indirect", "valence_top_at": "Γ", "conduction_bottom_at": "K", "least_direct_gap_eV": 3.27, "least_direct_gap_at": "Γ", "band_gap_with_spin_orbit_eV": 1.04}, "measured": ["Measured on BeSe (F-43m): band gap 4.0 eV.", "Measured on BeSe (adamantine, F-43m): band gap 4.3 eV (300 K).", "Measured on BeSe (zincblende, F-43m): smallest direct gap 5.5 eV (direct gap at zone centre)."], "ground_state": {"method": "r²SCAN", "program": "dft", "energy_above_hull_meV_per_atom": 565, "band_gap_eV": 0.76, "magnetic_order": "none"}, "notes_on_the_results": {"notes": ["The gap with spin–orbit coupling is HSE06's, less the 0.03 eV that the coupling takes from the gap in r²SCAN on this structure.", "The remaining notes are on the crystal's structure and ground state.", "The crystal lies 565 meV per atom above another structure of this formula, one from the Materials Project in space group F-43m."]}, "run_times": {"this_property": ["HSE06 single point with band energies (4 atoms, 320 k-points, bands at 2 k-points): 10 s on 16 vCPUs (AMD EPYC).", "r²SCAN+SOC single point with band energies (4 atoms, 320 k-points, with a search for the band edges over many further k-points): 9 s on 4 vCPUs (AMD EPYC).", "Together these used 3.3 vCPU-minutes.", "Of these, the runs added for a study of the band edges with spin–orbit coupling (methods run: r²SCAN+SOC) used 36 vCPU-seconds.", "A calculation may also rest on runs that weren't added for it."]}}